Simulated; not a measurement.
{"formula": "NaB3O5", "space_group": "P2_1/c", "property": "cell", "units": {"volume": "Å³ per atom", "a": "Å", "b": "Å", "c": "Å", "β": "degrees"}, "notes": ["A calculated cell leaves out zero-point and thermal expansion, unless its method names them.", "The starting structure is a measured one from the Crystallography Open Database, with 108 atoms in the primitive cell.", "A method without structure_from relaxed the crystal itself. Its time sums all of its runs on this crystal, with any search of magnetic orders. A method with structure_from starts from that ground state, whose runs its time leaves out, and so does one with relaxed_again_from, which then relaxes the crystal by its own method. Runs on elements and free atoms, which many crystals share, are mostly left out too. Machines differ, so like runs' times can differ severalfold. K-points are counted before symmetry."], "calculated": {"learned potentials": [{"method": "MACE-MPA-0 (a learned potential that was trained on PBE), at its own relaxed structure and not DFT's", "program": "UPET 0.3.1; MACE 0.3.16; ASE 3.30", "calculation": "a look by learned potentials", "values": {"volume": 11.74}, "vCPU_hours": 3.5, "longest_run": "The learned potentials MACE-MPA-0, PET-MAD, PET-OMat and PET-OMATPES, relaxation in each (92 atoms): 7.0 min on 4 vCPUs (AMD EPYC)", "time_is_shared_with": ["PET-MAD", "PET-OMATPES", "PET-OMat"]}, {"method": "PET-MAD (a learned potential that was trained on r²SCAN), at its own relaxed structure and not DFT's", "program": "UPET 0.3.1; MACE 0.3.16; ASE 3.30", "calculation": "a look by learned potentials", "values": {"volume": 11.01}, "vCPU_hours": 3.5, "longest_run": "The learned potentials MACE-MPA-0, PET-MAD, PET-OMat and PET-OMATPES, relaxation in each (92 atoms): 7.0 min on 4 vCPUs (AMD EPYC)", "time_is_shared_with": ["PET-OMATPES", "PET-OMat", "MACE-MPA-0"]}, {"method": "PET-OMat (a learned potential that was trained on PBE), at its own relaxed structure and not DFT's", "program": "UPET 0.3.1; MACE 0.3.16; ASE 3.30", "calculation": "a look by learned potentials", "values": {"volume": 11.58}, "vCPU_hours": 3.5, "longest_run": "The learned potentials MACE-MPA-0, PET-MAD, PET-OMat and PET-OMATPES, relaxation in each (92 atoms): 7.0 min on 4 vCPUs (AMD EPYC)", "time_is_shared_with": ["PET-MAD", "PET-OMATPES", "MACE-MPA-0"]}, {"method": "PET-OMATPES (a learned potential that was trained on r²SCAN), at its own relaxed structure and not DFT's", "program": "UPET 0.3.1; MACE 0.3.16; ASE 3.30", "calculation": "a look by learned potentials", "values": {"volume": 11.0}, "vCPU_hours": 3.5, "longest_run": "The learned potentials MACE-MPA-0, PET-MAD, PET-OMat and PET-OMATPES, relaxation in each (92 atoms): 7.0 min on 4 vCPUs (AMD EPYC)", "time_is_shared_with": ["PET-MAD", "PET-OMat", "MACE-MPA-0"]}], "the local density approximation": [{"method": "LDA", "program": "our DFT code", "values": {"volume": 10.61, "a": 8.685, "b": 11.028, "c": 11.964, "β": 90.12}, "vCPU_hours": 1.4, "longest_run": "Our DFT code, LDA relaxation (108 atoms, 12 k-points, 8 steps): 97 s on 16 vCPUs (AMD EPYC)"}], "GGAs": [{"method": "AM05", "program": "VASP 6.6.1", "values": {"volume": 11.51, "a": 9.207, "b": 11.081, "c": 12.187, "β": 91.1}}, {"method": "BLYP", "program": "our DFT code", "values": {"volume": 11.89, "a": 9.337, "b": 11.182, "c": 12.3, "β": 91.62}, "vCPU_hours": 1.2, "longest_run": "Our DFT code, BLYP single point with band energies (108 atoms, 8 k-points, bands at 56 k-points): 80 s on 16 vCPUs (Intel Xeon)"}, {"method": "PBE", "program": "VASP 6.6.1", "values": {"volume": 11.61, "a": 9.224, "b": 11.126, "c": 12.223, "β": 91.1}}, {"method": "PBE", "program": "our DFT code", "values": {"volume": 11.62, "a": 9.223, "b": 11.129, "c": 12.226, "β": 91.13}, "vCPU_hours": 1.5, "longest_run": "Our DFT code, PBE single point (108 atoms, 36 k-points): 1.8 min on 16 vCPUs (AMD EPYC)"}, {"method": "PBEsol", "program": "our DFT code", "values": {"volume": 11.22, "a": 9.019, "b": 11.082, "c": 12.122, "β": 90.56}, "vCPU_hours": 1.2, "longest_run": "Our DFT code, PBEsol relaxation (108 atoms, 12 k-points, 9 steps): 1.9 min on 16 vCPUs (AMD EPYC)"}, {"method": "PBEsol", "program": "VASP 6.6.1", "values": {"volume": 11.24, "a": 9.032, "b": 11.081, "c": 12.128, "β": 90.57}}, {"method": "revPBE", "program": "our DFT code", "values": {"volume": 12.11, "a": 9.484, "b": 11.162, "c": 12.358, "β": 91.74}, "vCPU_hours": 1.8, "longest_run": "Our DFT code, revPBE relaxation (108 atoms, 12 k-points, 9 steps): 2.5 min on 16 vCPUs (AMD EPYC)"}, {"method": "RPBE", "program": "our DFT code", "values": {"volume": 12.17, "a": 9.504, "b": 11.179, "c": 12.378, "β": 91.81}, "vCPU_hours": 1.7, "longest_run": "Our DFT code, RPBE single point (108 atoms, 36 k-points): 96 s on 16 vCPUs (Intel Xeon)"}], "GGAs with dispersion forces": [{"method": "BEEF-vdW", "program": "VASP 6.6.1", "values": {"volume": 11.51, "a": 9.143, "b": 11.154, "c": 12.194, "β": 90.78}}, {"method": "optB86b-vdW", "program": "VASP 6.6.1", "values": {"volume": 11.09, "a": 8.869, "b": 11.133, "c": 12.125, "β": 89.78}}, {"method": "optB88-vdW", "program": "VASP 6.6.1", "values": {"volume": 11.08, "a": 8.865, "b": 11.137, "c": 12.12, "β": 89.86}}, {"method": "PBE+D3", "program": "our DFT code", "values": {"volume": 11.22, "a": 8.971, "b": 11.114, "c": 12.156, "β": 90.12}, "vCPU_hours": 1.5, "longest_run": "Our DFT code, PBE+D3 single point with band energies (108 atoms, 12 k-points, bands at 56 k-points): 2.0 min on 16 vCPUs (Intel Xeon)"}, {"method": "rev-vdW-DF2", "program": "VASP 6.6.1", "values": {"volume": 11.14, "a": 8.909, "b": 11.13, "c": 12.131, "β": 90}}, {"method": "revPBE+D3", "program": "our DFT code", "values": {"volume": 11.29, "a": 8.98, "b": 11.13, "c": 12.204, "β": 89.5}, "vCPU_hours": 1.5, "longest_run": "Our DFT code, revPBE+D3 single point (108 atoms, 36 k-points): 1.8 min on 16 vCPUs (AMD EPYC)"}, {"method": "rVV10", "program": "VASP 6.6.1", "values": {"volume": 11.16, "a": 8.889, "b": 11.16, "c": 12.146, "β": 89.94}}, {"method": "vdW-DF-cx", "program": "VASP 6.6.1", "values": {"volume": 11.2, "a": 8.943, "b": 11.128, "c": 12.158, "β": 89.87}}, {"method": "vdW-DF2", "program": "VASP 6.6.1", "values": {"volume": 11.47, "a": 9.052, "b": 11.212, "c": 12.21, "β": 90.36}}, {"method": "vdW-DF3-opt2", "program": "VASP 6.6.1", "values": {"volume": 11.04, "a": 8.854, "b": 11.121, "c": 12.104, "β": 89.9}}], "meta-GGAs": [{"method": "LAK", "program": "VASP 6.6.1", "values": {"volume": 10.94, "a": 8.843, "b": 11.097, "c": 12.04, "β": 90.28}}, {"method": "MS2", "program": "VASP 6.6.1", "values": {"volume": 11.05, "a": 8.988, "b": 11.028, "c": 12.039, "β": 90.3}}, {"method": "revTPSS", "program": "VASP 6.6.1", "values": {"volume": 11.45, "a": 9.167, "b": 11.096, "c": 12.164, "β": 90.76}}, {"method": "r²SCAN", "program": "our DFT code", "values": {"volume": 11.05, "a": 8.921, "b": 11.084, "c": 12.066, "β": 90.32}, "vCPU_hours": 1.8, "longest_run": "Our DFT code, r²SCAN single point (108 atoms, 12 k-points, spin-polarised): 2.5 min on 16 vCPUs (Intel Xeon)"}, {"method": "r²SCAN", "program": "VASP 6.6.1", "values": {"volume": 11.01, "a": 8.91, "b": 11.08, "c": 12.049, "β": 90.34}}, {"method": "r²SCAN+D3", "program": "our DFT code", "values": {"volume": 10.88, "a": 8.809, "b": 11.082, "c": 12.035, "β": 89.89}, "vCPU_hours": 2.0, "longest_run": "Our DFT code, r²SCAN+D3 single point with band energies (108 atoms, 12 k-points, bands at 56 k-points): 3.3 min on 16 vCPUs (AMD EPYC)"}, {"method": "r²SCAN+D4", "program": "our DFT code", "values": {"volume": 10.9, "a": 8.825, "b": 11.078, "c": 12.043, "β": 90.05}, "vCPU_hours": 1.0, "longest_run": "Our DFT code, r²SCAN+D4 single point with band energies (108 atoms, 12 k-points, bands at 56 k-points): 87 s on 16 vCPUs (AMD EPYC)"}, {"method": "r²SCAN+rVV10", "program": "our DFT code", "values": {"volume": 10.82, "a": 8.77, "b": 11.083, "c": 12.025, "β": 89.79}, "vCPU_hours": 1.7, "longest_run": "Our DFT code, r²SCAN+rVV10 relaxation (108 atoms, 12 k-points, 8 steps): 2.5 min on 16 vCPUs (AMD EPYC)"}, {"method": "SCAN", "program": "VASP 6.6.1", "values": {"volume": 10.92, "a": 8.862, "b": 11.062, "c": 12.026, "β": 90.33}}], "hybrid functionals": [{"method": "B3LYP", "program": "our DFT code", "values": {"volume": 11.48, "a": 9.185, "b": 11.096, "c": 12.167, "β": 91.37}, "vCPU_hours": 3.6, "longest_run": "Our DFT code, B3LYP relaxation (108 atoms, 4 k-points, 8 steps): 2.8 min on 32 vCPUs (AMD EPYC)"}, {"method": "HSE06", "program": "our DFT code", "values": {"volume": 11.27, "a": 9.105, "b": 11.045, "c": 12.102, "β": 90.99}, "vCPU_hours": 4.1, "longest_run": "Our DFT code, HSE06 relaxation (108 atoms, 4 k-points, 8 steps): 3.0 min on 32 vCPUs (Intel Xeon)"}, {"method": "HSE06", "program": "VASP 6.6.1", "values": {"volume": 11.13, "a": 9.021, "b": 11.023, "c": 12.092, "β": 90.83}}, {"method": "HSE06+D3", "program": "our DFT code", "values": {"volume": 10.9, "a": 8.867, "b": 11.038, "c": 12.029, "β": 90.07}, "vCPU_hours": 4.3, "longest_run": "Our DFT code, r²SCAN+rVV10 single point with band energies (108 atoms, 12 k-points, bands at 56 k-points): 3.1 min on 16 vCPUs (Intel Xeon)"}, {"method": "HSEsol", "program": "our DFT code", "values": {"volume": 10.98, "a": 8.953, "b": 11.018, "c": 12.024, "β": 90.59}, "vCPU_hours": 13, "longest_run": "Our DFT code, HSEsol relaxation (108 atoms, 4 k-points, 7 steps): 16 min on 32 vCPUs (AMD EPYC)"}, {"method": "PBE0", "program": "our DFT code", "values": {"volume": 11.26, "a": 9.1, "b": 11.043, "c": 12.1, "β": 90.97}, "vCPU_hours": 4.5, "longest_run": "Our DFT code, PBE0 relaxation (108 atoms, 4 k-points, 8 steps): 3.4 min on 32 vCPUs (AMD EPYC)"}, {"method": "r²SCAN0", "program": "our DFT code", "values": {"volume": 10.9, "a": 8.895, "b": 11.028, "c": 11.998, "β": 90.43}, "vCPU_hours": 5.5, "longest_run": "Our DFT code, r²SCAN0 relaxation (108 atoms, 4 k-points, 7 steps): 4.5 min on 32 vCPUs (AMD EPYC)"}, {"method": "r²SCANh", "program": "our DFT code", "values": {"volume": 10.99, "a": 8.909, "b": 11.061, "c": 12.041, "β": 90.39}, "vCPU_hours": 4.7, "longest_run": "Our DFT code, r²SCANh relaxation (108 atoms, 4 k-points, 7 steps): 3.5 min on 32 vCPUs (AMD EPYC)"}]}, "without_a_value": [{"methods": ["r²SCAN in ABINIT"], "why": "It gave no result. Our own script stopped ABINIT's run of band energies, because its log had been silent for 30 minutes. But ABINIT logs only the first k-point of such a run, so it was probably still working. That is listed as an error, though the stop was ours."}, {"methods": ["r²SCAN-L in VASP"], "why": "Our set-up doesn't run it."}, {"methods": ["OFR2 in VASP"], "why": "Our set-up doesn't run it."}]}